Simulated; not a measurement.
{"formula": "YFe4Al8", "space_group": "I4/mmm", "property": "surface energy and work function", "of": {"face": "(1 0 1)", "terminations": ["YFe2Al2, with Al at 1.20 Å beneath it as cut", "Al, with Al at 0.28 Å and Fe2Al2 at 0.96 Å beneath it as cut"]}, "method": {"name": "r²SCAN on a slab", "program": "dft", "known_error": "In our r²SCAN tests on four faces of Fe and Ni, work functions were 0.25 to 1.0 eV too low, and Fe's mean surface energy matched measurement; other magnets' are untested."}, "notes": ["The slab was started in the crystal's magnetic order, and no other was tried at the face.", "The surface stress is rough: in our test on one face of a metal, it went from 0.8 to 1.9 N/m with the mesh and the thickness.", "The moments are sizes, for each element's outermost atoms, however deep those lie. Each is within a sphere whose radius is about 0.4 of its atom's shortest bond, so a change in that bond at the face changes the value by that alone.", "The cut breaks 22.8 Al–Al (2.71 to 3.17 Å), 18.3 Fe–Al (2.52 to 2.64 Å), 11.4 Y–Al (2.98 to 3.16 Å), 4.6 Fe–Fe (2.50 Å) and 4.6 Y–Fe (3.33 Å) bonds per nm², for the two new faces together.", "The slab's two sides differ, so its energy and stress are their means, and any pair of numbers is in the order of the terminations.", "The slab is bare and stoichiometric. A learned potential (PET-OMat) chose its cut and starting positions, from which r²SCAN relaxed it, with its middle held. A reconstruction may have been missed, and no other thickness was tried.", "The remaining notes are on the crystal's structure and ground state.", "r²SCAN can give a metal moments that are too large, or that the real one lacks, and can choose the wrong order."], "structure": {"cell": {"a": 8.718, "c": 4.997}, "sites": [["Y", "2a", 0, 0, 0], ["Fe", "8f", 0.25, 0.25, 0.25], ["Al", "8i", 0.3416, 0, 0], ["Al", "8j", 0.2776, 0.5, 0]], "relaxed_in": "r²SCAN", "starting_structure": "a calculated one from the Materials Project", "slab": {"atoms": 39, "thickness_A": 13.0, "surface_cell": {"a": 6.65, "b": 6.65, "gamma": 81.9}}}, "values": {"mean_surface_energy_J_per_m2": 1.85, "work_function_eV": [3.86, 4.23], "mean_tensile_surface_stress_averaged_over_directions_N_per_m": 0.6, "outer_atoms_move_out_from_slab_middle_A": [{"Al": 0.0, "Y": 0.03, "Fe": -0.04}, {"Al": -0.11}], "moment_within_spheres_of_topmost_atoms_μB": [{"Fe": 2.73}, {"Fe": 2.29}], "their_moment_within_spheres_in_the_crystal_μB": [{"Fe": 2.01}, {"Fe": 2.01}]}, "ground_state": {"method": "r²SCAN", "program": "dft", "energy_above_hull_meV_per_atom": 0, "magnetic_order": "ferromagnetic"}, "notes_on_the_results": {"notes": ["Another cut of this face gives 1.82 J/m², as the mean of its two sides."]}, "run_times": {"this_property": ["The learned potential PET-OMat, first guess at the structure, which DFT may not use (13 atoms): 8 s on 4 vCPUs (Intel Xeon).", "The learned potential PET-OMat, screening and relaxations of candidate slabs, 3 runs (at most 96 atoms): from 53 s (1 face) to 3.0 min (12 faces) on 16 vCPUs, summing to 4.8 min.", "r²SCAN relaxation in a fixed cell, 6 runs (spin-polarised, cell with vacuum): from 39 s (26 atoms, 64 k-points, 4 steps) to 3.6 min (26 atoms, 64 k-points, 5 steps) on 16 vCPUs, summing to 12 min.", "r²SCAN single point, 10 runs (spin-polarised): from 16 s (13 atoms, 11×11×11 k-mesh) to 3.1 min (26 atoms, 121 k-points, cell with vacuum) on 16 vCPUs, summing to 16 min.", "Together these used 8.8 vCPU-hours.", "These runs were for 6 cuts of its faces together."]}}